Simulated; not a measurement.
{"formula": "W2Si", "space_group": "I4/mcm", "property": "plasma frequency and Fermi velocity", "method": {"name": "r²SCAN", "program": "The DFT code and BoltzTraP2 26.3.1", "known_error": "In our tests on 28 metals, its plasma frequencies missed the measured ones by 13% in the median and were mostly too high, most of all in the magnets Fe and FeSn, at 1.7 and 2.6 times the measured."}, "notes": ["BoltzTraP2 interpolated the bands from 244 irreducible k-points. The sums over the Fermi surface are at 300 K, without spin–orbit coupling. The plasma frequency is Drude's, unscreened. All electrons are taken to have one mean free path λ, which isn't calculated. Correlations that make electrons heavier are left out."], "structure": {"cell": {"a": 5.944, "c": 4.895}, "sites": [["W", "8h", 0.1594, 0.6594, 0], ["Si", "4a", 0, 0, 0.25]], "relaxed_in": "r²SCAN", "starting_structure": "a calculated one from the Open Quantum Materials Database"}, "values": {"plasma_frequency_eV": 5.51, "rms_fermi_velocity_1e5_m_per_s": 5.61, "resistivity_times_mean_free_path_1e-16_ohm_m2": 9.61, "lowest_plasma_frequency_eV": 4.86, "highest_plasma_frequency_eV": 6.62, "resistivity_times_mean_free_path_along_best_axis_1e-16_ohm_m2": 6.67, "resistivity_times_mean_free_path_along_worst_axis_1e-16_ohm_m2": 12.3}, "ground_state": {"method": "r²SCAN", "program": "dft", "energy_above_hull_meV_per_atom": 21, "magnetic_order": "none"}, "notes_on_the_results": {"notes": ["The plasma frequency is 4.86 eV in the ab plane and 6.62 along c, with a root mean square of 5.51. On their own k-mesh, these sums have 0.53 states per eV and atom at the Fermi level.", "The resistivity times λ is 12.3 × 10⁻¹⁶ Ω m² in the ab plane and 6.67 along c, with a harmonic mean of 9.61.", "The remaining notes are on the crystal's structure and ground state.", "Another structure of this formula, one from OQMD in space group Fddd, lies 21 meV per atom below the crystal."]}, "run_times": {"this_property": ["r²SCAN single point with band energies, 3 runs (6 atoms, 8×8×8 k-mesh): from 8 s (bands at 94 k-points) to 15 s (bands at 320 k-points) on 4 vCPUs (AMD EPYC), summing to 35 s.", "BoltzTraP2, band interpolation and Boltzmann transport, 2 runs (6 atoms, 5 bands): 8 s (244 irreducible k-points) and 9 s (94 irreducible k-points) on 4 vCPUs (Intel Xeon).", "Together these used 3.5 vCPU-minutes."]}}